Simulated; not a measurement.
{"formula": "Sr2Zn5Al", "space_group": "Cmcm", "property": "electric field gradients and quadrupole couplings", "method": {"name": "r²SCAN", "program": "dft", "known_error": "In our tests on 74 crystals, 83 quadrupole couplings of various elements lay typically 10% from the measured ones, and within 25% four times in five, though small ones can be far off."}, "notes": ["The gradients are for atoms at rest. Vzz is the tensor's principal value of largest size. A coupling is the size of eQVzz/h, for the isotope's tabulated quadrupole moment Q (Stone, IAEA, INDC(NDS)-0833, 2021). A site's number counts its element's sites in the structure's order."], "values": {"sites": {"Sr1": {"Vzz_1e21_V_per_m2": -4.14, "asymmetry": 0.55, "isotope": "87Sr", "quadrupole_coupling_size_MHz": 30.5, "highest_NQR_line_MHz": 4.96}, "Sr2": {"Vzz_1e21_V_per_m2": 1.52, "asymmetry": 0.62, "isotope": "87Sr", "quadrupole_coupling_size_MHz": 11.2, "highest_NQR_line_MHz": 1.81}, "Zn1": {"Vzz_1e21_V_per_m2": 3.4, "asymmetry": 0.22, "isotope": "67Zn", "quadrupole_coupling_size_MHz": 10.0, "highest_NQR_line_MHz": 2.98}, "Zn2": {"Vzz_1e21_V_per_m2": 3.84, "asymmetry": 0.66, "isotope": "67Zn", "quadrupole_coupling_size_MHz": 11.3, "highest_NQR_line_MHz": 3.17}, "Zn3": {"Vzz_1e21_V_per_m2": 4.4, "asymmetry": 0.4, "isotope": "67Zn", "quadrupole_coupling_size_MHz": 13.0, "highest_NQR_line_MHz": 3.79}, "Al": {"Vzz_1e21_V_per_m2": 1.75, "asymmetry": 0.18, "Vzz_axis": "along a", "isotope": "27Al", "quadrupole_coupling_size_MHz": 6.21, "highest_NQR_line_MHz": 1.85}}}, "structure": {"cell": {"a": 4.56, "b": 16.756, "c": 9.176}, "sites": [["Sr", "4a", 0, 0, 0], ["Sr", "4c", 0, 0.2089, 0.25], ["Zn", "4c", 0, 0.4051, 0.25], ["Zn", "8f", 0, 0.1813, 0.6096], ["Zn", "8f", 0, 0.3487, 0.5142], ["Al", "4c", 0, 0.5636, 0.25]], "relaxed_in": "r²SCAN", "starting_structure": "a calculated one from the Alexandria database"}, "ground_state": {"method": "r²SCAN", "program": "dft", "energy_above_hull_meV_per_atom": 62, "magnetic_order": "none"}, "notes_on_the_results": {"notes": ["By Löwdin's projections, Al's p orbital along the axis of Vzz holds 0.87 electrons, and the two across it 1.00 each on average. These counts move charge from anions to cations, so they compare only between sites with like neighbours, and to about 0.03 electron. In our tests an imbalance of under 0.2 electron followed the gradient poorly.", "At Sr1, Sr2, Zn1, Zn2 and Zn3, a coarser mesh of k-points may change the gradient by up to a quarter, or by 0.04 × 10²¹ V/m² where it is small."]}, "run_times": {"this_property": ["r²SCAN single point with electric field gradients, 2 runs (16 atoms): 20 s (270 k-points) and 29 s (600 k-points) on 16 vCPUs (AMD EPYC).", "r²SCAN single point (16 atoms, 270 k-points): 26 s on 16 vCPUs (AMD EPYC).", "Together these used 20 vCPU-minutes."]}}